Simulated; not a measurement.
{"formula": "Bi2Te3", "space_group": "R-3m", "property": "a calculation that gave no result", "of": "the electronic and static permittivities, Born charges and optical vibrations at Γ", "method": {"name": "the dielectric response, starting from the crystal as relaxed in r²SCANh", "program": "our DFT code", "in_general": "Perturbation theory gives the electronic permittivity and Born charges, without dispersion corrections. Where it can't take the ground state's functional, the crystal is relaxed in another. Harmonic vibrations give the ions' part. Against measurements, r²SCAN's electronic permittivity was typically 5% off (HSE06's 2%), at worst 31% high or 66% low, and the top frequency 3%. Across 120 crystals, r²SCAN's static permittivity was typically 4% off below 20, and 21% above. Our DFT code gives the electrons' response and force constants. A repeat uses VASP. Our own scripts take slopes where VASP gives only forces or Berry phases, impose symmetry and sum rules, find the modes, and apply Gonze and Lee's formulas."}, "notes": ["Its times may leave out other runs that it had begun."], "structure": {"cell": {"a": 4.4, "c": 32.513}, "sites": [["Bi", "6c", 0, 0, 0.3963], ["Te", "3a", 0, 0, 0], ["Te", "6c", 0, 0, 0.2181]], "relaxed_in": "r²SCANh", "starting_structure": "a measured one from the Crystallography Open Database"}, "notes_on_the_results": {"notes": ["It was stopped before it finished."]}, "run_times": {"this_calculation": ["Our DFT code, r²SCANh DFPT Γ-point phonons with their ground state (5 atoms, 100 k-points): 34 min on 16 vCPUs (Intel Xeon).", "Our DFT code, r²SCAN DFPT Γ-point phonons with their ground state, 2 runs (5 atoms): 74 s (100 k-points) and 3.9 min (144 k-points) on 16 vCPUs (Intel Xeon).", "Our DFT code, r²SCANh single point (5 atoms, 50 k-points): 20 s on 16 vCPUs (Intel Xeon).", "Our DFT code, r²SCANh DFPT permittivity and Born charges with their ground state (5 atoms, 50 k-points): 4.0 min on 16 vCPUs (Intel Xeon).", "Our DFT code, r²SCANh DFPT permittivity and Born charges with their ground state, unfinished (5 atoms, 256 k-points): 5.0 h on 16 vCPUs (Intel Xeon).", "Together these used 92 vCPU-hours."]}}